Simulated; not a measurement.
{"formula": "KZnPuSe3", "space_group": "Cmcm", "property": "orbital make-up of the electronic states", "method": {"name": "r²SCAN+rVV10, with Löwdin's projections of the states", "program": "our DFT code", "known_error": "In our tests on 61 crystals, our DFT code and VASP agreed within 0.05 eV on a centre and 1 point on a share nine times in ten, but another choice of orbitals often changes a share by 10 to 60% of itself, and typically moves a centre by 0.1 eV, or by 0.3 for an early metal's d and 0.7 for a metal's p."}, "notes": ["Our DFT code projects the states on free atoms' orbitals, made orthogonal by Löwdin's method, and our own script averages over energy, so counts and shares are approximate.", "A shell's centre is the mean energy of the middle 80% of its filled states, over all its element's atoms, and its marks are the means around their 10% and 90% points. Its count includes its share of the bonds, so a formally empty shell has one too.", "In our tests against measurement (in arXiv:1505.05245 and arXiv:2007.11150), r²SCAN put the d states of Zn and Cd 1.6 to 3.2 eV too high.", "Energies are from the valence-band top, and states are counted down to −12 eV, or −17 for K 3p, Zn 3d, Pu 6d and Se 4p. A shell may have gaps between its marks, so its centre is a mean and needn't be a level. Weight in a distant band can pull a mark far out, and the centre too.", "In reality the 5f states of Pu are much changed by spin–orbit coupling and by correlation, which are left out, so their figures are only a rough guide.", "The shares of the highest filled and the lowest empty state are means over any states that are degenerate with them. Those within 0.3 eV can differ, since a flatter band nearby can outweigh that state.", "The rest of the states lies in shells that aren't named, such as most elements' outer s, or in no orbital, as between the atoms. Most metals' empty p shells aren't projected on, so their neighbours' counts and shares take in part of that weight.", "The d shell of Pu is wide enough to take in part of the neighbours' states, so its weight in the filled states can be too high.", "These states are calculated without spin–orbit coupling, which would split Se 4p.", "The remaining notes are on the crystal's structure and ground state.", "A partly filled 5f shell has several states in r²SCAN, and a calculation can end in one that is up to 0.1 eV per atom above the lowest, with another gap and another ranking of the magnetic orders.", "r²SCAN puts the filled 5f levels of plutonium too high and the empty ones too low, so the real gap may be much wider than r²SCAN's.", "r²SCAN+rVV10 can choose the wrong magnetic order, or give one to a crystal that really has none."], "caution": "The crystal's structure or ground state is in some doubt; see the notes after the results.", "structure": {"cell": {"a": 4.173, "b": 14.28, "c": 11.182}, "sites": [["K", "4c", 0, 0.2541, 0.25], ["Zn", "4c", 0, 0.5387, 0.25], ["Pu", "4a", 0, 0, 0], ["Se", "4c", 0, 0.9343, 0.25], ["Se", "8f", 0, 0.3684, 0.569]], "relaxed_in": "r²SCAN+rVV10", "starting_structure": "a calculated one from the Alexandria database"}, "values": {"filled_shells": {"K 3p": {"electrons_per_atom": 6.0, "centre_eV": -14.26, "lower_mark_eV": -14.4, "upper_mark_eV": -14.0}, "Zn 3d": {"electrons_per_atom": 10.0, "centre_eV": -7.44, "lower_mark_eV": -7.5, "upper_mark_eV": -7.3}, "Pu 6d": {"electrons_per_atom": 2.1, "centre_eV": null, "lower_mark_eV": null, "upper_mark_eV": -2.2}, "Pu 5f": {"electrons_per_atom": 5.4, "centre_eV": -0.72, "lower_mark_eV": -2.0, "upper_mark_eV": -0.2}, "Se 4p": {"electrons_per_atom": 4.8, "centre_eV": -2.74, "lower_mark_eV": -4.6, "upper_mark_eV": -1.6}}, "shares_within_0.3_eV_of_the_valence_band_top_percent": {"Pu 5f": 94, "Se 4p": 5, "the rest": 1}, "shares_within_0.3_eV_of_the_conduction_band_bottom_percent": {"Pu 5f": 90, "Se 4p": 5, "Pu 6d": 3, "the rest": 2}, "shares_of_the_highest_filled_state_percent": {"Pu 5f": 56, "Se 4p": 42, "Zn 3d": 1, "the rest": 1}, "shares_of_the_lowest_empty_state_percent": {"Pu 5f": 93, "Se 4p": 2, "the rest": 5}, "other_spins_edge_below_the_valence_band_top_eV": 1.26, "other_spins_edge_above_the_conduction_band_bottom_eV": 1.0, "top_and_bottom_have_opposite_spins": false}, "ground_state": {"method": "r²SCAN+rVV10", "program": "our DFT code", "energy_above_hull_meV_per_atom": 18, "magnetic_order": "ferromagnetic", "kind_of_order_is_decided_in_this_method": false}, "notes_on_the_results": {"notes": ["Part of Pu 6d lies far down, among the s bands, which pull its lower mark down to −13.0 eV, and can pull its centre too, which comes out at −4.94 eV, so neither is given as a value.", "The highest energy at which K 3p holds most of the states is −14.15 eV, and the next band begins 0.30 eV above that.", "The remaining notes are on the crystal's structure and ground state.", "The ground state's moments on plutonium are the spins alone, without the orbital moments that spin–orbit coupling brings. The real moments on plutonium, and their order, may be quite different, or they may vanish.", "The magnetic order is undecided, since the lowest states are too close to rank with confidence."]}, "run_times": {"this_property": ["Our DFT code, r²SCAN+rVV10 single point with density of states (12 atoms, 147 k-points, 980-point k-mesh for the density of states, spin-polarised): 80 s on 16 vCPUs (AMD EPYC)."]}}